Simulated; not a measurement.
{"formula": "SnSiP", "space_group": "Cmcm", "property": "band gap", "method": {"name": "HSE06, without phonons or spin–orbit coupling, but for the values that name the coupling", "program": "dft", "known_error": "In our tests HSE06 closed several narrow gaps, of up to 0.3 eV, and an optical one of 0.75 eV. A zero can also be false where the real crystal has a lower symmetry."}, "structure": {"cell": {"a": 3.484, "b": 18.958, "c": 4.129}, "sites": [["Sn", "4c", 0, 0.1958, 0.25], ["Si", "4c", 0, 0.4683, 0.25], ["P", "4c", 0, 0.8939, 0.25]], "relaxed_in": "r²SCAN+rVV10", "starting_structure": "a calculated one from the Alexandria database"}, "values": {"band_gap_eV": 0.0, "band_gap_with_spin_orbit_eV": 0.0}, "ground_state": {"method": "r²SCAN+rVV10", "program": "dft", "energy_above_hull_meV_per_atom": 74, "band_gap_eV": 0.0, "band_gap_with_spin_orbit_eV": 0.0, "magnetic_order": "none"}, "notes_on_the_results": {"notes": ["When HSE06 is made self-consistent with spin–orbit coupling, there is still no gap."]}, "run_times": {"this_property": ["HSE06 single point with band energies (6 atoms, 189 k-points, bands at 8 k-points): 15 s on 16 vCPUs (AMD EPYC).", "r²SCAN+SOC single point with band energies (6 atoms, 200 k-points, with a search for the band edges over many further k-points): 11 s on 16 vCPUs (AMD EPYC).", "HSE06+SOC single point with band energies (6 atoms, 189 k-points, bands at 4 k-points): 88 s on 16 vCPUs (AMD EPYC).", "r²SCAN single point, 2 runs (6 atoms): 5 s (80 k-points) and 13 s (640 k-points) on 4 vCPUs (AMD EPYC).", "r²SCAN single point with band energies (6 atoms, 384 k-points, bands at 292 k-points): 7 s on 16 vCPUs (AMD EPYC).", "Together these used 33 vCPU-minutes."]}}